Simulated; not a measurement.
{"formula": "Ce4GePo3", "space_group": "I4/mmm", "property": "electric field gradients and quadrupole couplings", "method": {"name": "r²SCAN+rVV10", "program": "dft", "known_error": "In our tests on 74 crystals, none a known magnet or with a U, 83 quadrupole couplings lay typically 10% from the measured ones, but small ones can be far off, and in four salts with nearly degenerate d orbitals Fe's Mössbauer splittings were mostly 1.6 to 3 times too large."}, "notes": ["The gradients are for atoms at rest. Vzz is the tensor's principal value of largest size. A coupling is the size of eQVzz/h, for the isotope's tabulated quadrupole moment Q (Stone, IAEA, INDC(NDS)-0833, 2021). A site's number counts its element's sites in the structure's order.", "Spin–orbit coupling is left out, which can move the gradients at and beside Ce and Po. In our tests it moved some heavy elements' by next to nothing, and Bi's in Bi₂Se₃ by over half.", "We haven't compared a gradient at Po1 and Po2 with measurement, so the known error doesn't cover it.", "The gradients are those of the magnetic state, whose order, uneven filling of the orbitals or slight distortion can give a site a gradient or an asymmetry that the structure's symmetry forbids. Where it makes a site's atoms differ, the largest is given. An NQR line leaves out the hyperfine field of that order, which would split it.", "The remaining notes are on the crystal's structure and ground state.", "One compound that might be among its lowest competing phases, Ce₁₀Po₁₉ (structure by analogy, space group P4_2/n, with 58 atoms in its primitive cell), went uncalculated, so the energy above the hull may be too low.", "Nearly all the compounds of Po from which the hull is built are copies of like elements' compounds, so a missing competing phase is likelier than usual.", "r²SCAN leaves the 4f electron of trivalent Ce at the Fermi level, which can make an insulator a metal. A partly filled 4f shell has several states in r²SCAN, and a calculation can end in one that is up to 0.1 eV per atom above the lowest.", "r²SCAN+rVV10 can give a metal moments that are too large, or that the real one lacks, and can choose the wrong order."], "caution": "The crystal's structure or ground state is in some doubt; see the notes after the results.", "values": {"sites": {"Ce1": {"Vzz_1e21_V_per_m2": null}, "Ce2": {"Vzz_1e21_V_per_m2": null}, "Ge": {"Vzz_1e21_V_per_m2": -4.79, "asymmetry": 0.0, "Vzz_axis": "along c (towards a neighbouring Ce)", "isotope": "73Ge", "quadrupole_coupling_size_MHz": 22.7, "highest_NQR_line_MHz": 3.78}, "Po1": {"Vzz_1e21_V_per_m2": 22.0, "asymmetry": 0.0}, "Po2": {"Vzz_1e21_V_per_m2": -3.53, "asymmetry": 0.0}}}, "structure": {"cell": {"a": 6.463, "c": 12.99}, "sites": [["Ce", "4c", 0, 0.5, 0], ["Ce", "4e", 0, 0, 0.2311], ["Ge", "2a", 0, 0, 0], ["Po", "2b", 0, 0, 0.5], ["Po", "4d", 0, 0.5, 0.25]], "relaxed_in": "r²SCAN+rVV10", "starting_structure": "a calculated one, made by putting other elements into a structure from the Materials Project or the Crystallography Open Database, with its cell estimated from like compounds, by learned potentials and a fit to DFT's volumes"}, "ground_state": {"method": "r²SCAN+rVV10", "program": "dft", "energy_above_hull_meV_per_atom": 48, "magnetic_order": "ferromagnetic", "kind_of_order_is_decided_in_this_method": false}, "notes_on_the_results": {"notes": ["In 10²¹ V/m², Vzz comes out as −4.38 (asymmetry 0.10) at Ce1 and −2.46 (asymmetry 0.00) at Ce2. That isn't given as a value, since the f shell may be partly filled, and this calculation can't be relied on for which of its orbitals are filled.", "By Löwdin's projections, Ge's p orbital along the axis of Vzz holds 1.11 electrons, and the two across it 1.09 each on average. These counts move charge from anions to cations, so they compare only between sites with like neighbours, and to about 0.03 electron. In our tests an imbalance of under 0.2 electron followed the gradient poorly.", "At Po1 and Po2, a coarser mesh of k-points may change the gradient by up to a quarter, or by 0.04 × 10²¹ V/m² where it is small.", "The remaining notes are on the crystal's structure and ground state.", "The magnetic order is undecided, since the runs disagree on how the lowest states rank.", "The magnetic order is in doubt, since the runs that ranked the orders may have filled the orbitals differently.", "Spin–orbit coupling takes the ground state's density of states at the Fermi level from 0.71 to 1.12 per eV per atom. So large a change may come from a sharp peak, and is then unreliable."]}, "run_times": {"this_property": ["r²SCAN+rVV10 single point with electric field gradients, 2 runs (8 atoms, spin-polarised): 6.8 min (1,600 k-points) and 13 min (800 k-points) on 16 vCPUs.", "r²SCAN+rVV10 single point (8 atoms, 392 k-points, spin-polarised): 3.9 min on 16 vCPUs (Intel Xeon).", "Together these used 6.3 vCPU-hours."]}}